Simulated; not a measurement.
{"formula": "Pd4InSn12", "space_group": "Im-3", "property": "electric field gradients and quadrupole couplings", "method": {"name": "r²SCAN", "program": "our DFT code", "known_error": "In our tests on 74 crystals, 83 quadrupole couplings of various elements lay typically 10% from the measured ones, and within 25% four times in five, though small ones can be far off."}, "notes": ["The gradients are for atoms at rest. Vzz is the tensor's principal value of largest size. A coupling is the size of eQVzz/h, for the isotope's tabulated quadrupole moment Q (Stone, IAEA, INDC(NDS)-0833, 2021).", "Spin–orbit coupling is left out, which can move the gradients at and beside In and Sn. In our tests it moved some heavy elements' by next to nothing, and Bi's in Bi₂Se₃ by over half.", "The gradient at Pd is what is left of large parts that cancel. In our repeats of gradients over 0.3 × 10²¹ V/m² that passed our other checks, our DFT code's and VASP's sizes differed by over a quarter at 3 of 36 sites of Pd and 12 of 55 of Pt.", "The remaining notes are on the crystal's structure and ground state.", "r²SCAN puts grey tin, the reference for Sn, about 0.1 eV per atom too far below white tin, the metal (against the real difference in Mehl et al., arXiv:2010.07168). So a metal's formation energy can be about 0.1 eV too high for each Sn atom, as our fit to measured intermetallics also finds, with a wide scatter. That changes its energy above the hull only where elemental Sn is a competing phase."], "caution": "Some of these results are doubtful; see the notes after them.", "structure": {"cell": {"a": 9.486}, "sites": [["Pd", "8c", 0.25, 0.25, 0.25], ["In", "2a", 0, 0, 0], ["Sn", "24g", 0, 0.1581, 0.3407]], "relaxed_in": "r²SCAN", "starting_structure": "a calculated one from the Alexandria database"}, "values": {"sites": {"Pd": {"Vzz_1e21_V_per_m2": 1.29, "asymmetry": 0.0, "Vzz_axis": "along ⟨111⟩", "isotope": "105Pd", "quadrupole_coupling_size_MHz": 20.6, "highest_NQR_line_MHz": 6.18}, "In": {"Vzz_1e21_V_per_m2": 0.0}, "Sn": {"Vzz_1e21_V_per_m2": -10.4, "asymmetry": 0.37}}}, "ground_state": {"method": "r²SCAN", "program": "our DFT code", "energy_above_hull_meV_per_atom": 98, "magnetic_order": "none"}, "notes_on_the_results": {"notes": ["At Pd, a coarser mesh of k-points changes the gradient by 6%.", "Among the atoms of Pd, Vzz lies along 4 different directions.", "By Löwdin's projections, Pd's d orbitals hold 9.31 electrons, and dxy + dx²−y² − (dxz + dyz)/2 − dz² is −0.04, with z along the axis of Vzz. These counts move charge from anions to cations, so they compare only between sites with like neighbours, and to about 0.03 electron. A positive imbalance makes Vzz more positive, but uneven p orbitals, which aren't counted, often outweigh it.", "At Sn, a coarser mesh of k-points may change the gradient by up to a quarter, or by 0.04 × 10²¹ V/m² where it is small."]}, "run_times": {"this_property": ["Our DFT code, r²SCAN single point with electric field gradients (17 atoms, 8×8×8 k-mesh): 12 s on 16 vCPUs (Intel Xeon).", "Our DFT code, r²SCAN single point with electric field gradients (17 atoms, 6×6×6 k-mesh): 42 s on 4 vCPUs (Intel Xeon).", "Our DFT code, r²SCAN single point (17 atoms, 6×6×6 k-mesh): 58 s on 4 vCPUs (Intel Xeon).", "Together these used 9.9 vCPU-minutes."]}}